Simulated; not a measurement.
{"formula": "Sr3GeO", "space_group": "Pnma", "property": "point defect", "of": {"defect": "N on O's site"}, "method": {"name": "r²SCAN+rVV10 supercell at one k-point, searched from several starting structures in PBEsol, relaxed in VASP, given its energies by single points in our DFT code, corrected for its size, and set against HSE06's band edges", "program": "VASP 6.6.1 for the supercells' structures, with our DFT code for their energies, our DFT code for the band edges and the permittivity, and pydefect 0.10.1 for the correction", "known_error": "Twenty-four acceptors' levels were 0.26 eV from measured ones on average, and mostly too deep; formation energies were 0.5 eV off for Schottky and Frenkel pairs, nearly all in halides, and a like calculation of neutral oxygen vacancies was 0.8 eV off. All those tests but the oxygen vacancies' had VASP's energies for the supercells, and not our DFT code's. The cells weren't relaxed again in our DFT code, which would usually change the energies only slightly."}, "notes": ["Charges from +1 to −1 were calculated, in a supercell of 60 atoms whose images lie 10.1 Å apart. There, at one mean-value k-point, away from Γ, VASP relaxed six defect structures with PBEsol, and then, with r²SCAN+rVV10, the best at each charge that the defect held. A relaxation stops, often at its first step in the second functional, once it is predicted to gain under 4 meV more in the first or 8 meV in the second, and that gain is counted. One that runs out of steps may have up to 50 meV left. The size correction (after Kumagai and Oba) uses a static permittivity of 25 to 28 by axis.", "N₂ and O₂ are taken as no richer than at 1000 K and 1 bar, and all else is at 0 K.", "Only the nearest neighbours are listed, so longer bonds may be left out."], "caution": "Some of these results are doubtful; see the notes after them.", "structure": {"cell": {"a": 7.109, "b": 10.06, "c": 7.109}, "sites": [["Sr", "4c", 0.0073, 0.25, 0.0575], ["Sr", "8d", 0.2234, 0.0298, 0.7231], ["Ge", "4c", 0.4804, 0.25, -0.0045], ["O", "4a", 0, 0, 0]], "relaxed_in": "r²SCAN+rVV10", "starting_structure": "a measured one from the Crystallography Open Database"}, "values": {"host_band_gap_eV": 0.73, "stable_charges": [0, -1], "transition_levels": [{"charges": "0/-1", "above_valence_band_eV": 0.01, "below_conduction_band_eV": 0.73, "kind": "shallow acceptor"}], "formation_energy_with_fermi_level_at_valence_band_top_eV": {"0": -0.2, "-1": -0.2}, "formation_energy_with_fermi_level_in_mid_gap_eV": -0.56, "growth_for_these_energies": {"favours_the_defect": "most", "chemical_potentials_from_elements_at_0_K_eV": {"N": -1.23, "O": -5.72}, "in_equilibrium_with": ["solid Sr₂Ge from the Materials Project", "solid Sr₂N from the Materials Project", "solid Sr₃Ge₂N₂ from the Materials Project"]}}, "ground_state": {"method": "r²SCAN+rVV10", "program": "our DFT code", "energy_above_hull_meV_per_atom": 0, "magnetic_order": "none"}, "notes_on_the_results": {"notes": ["Its formation energy is below zero at every Fermi level, so either the crystal takes up this defect in bulk, or a competing phase that would limit it isn't listed.", "Aligned by the mean electrostatic potential, HSE06's valence-band top lies 0.15 eV below r²SCAN+rVV10's, and its conduction-band bottom 0.06 eV above r²SCAN+rVV10's, whose gap is 0.52 eV with the supercell's settings. Unless it is said below, a deep level stays put while those edges move, so its depth changes by that edge's shift.", "The formation energies and levels are from single points in our DFT code with r²SCAN+rVV10, at the same k-point, on the structures that VASP relaxed: the perfect cell's and the defect's at a charge of −1. The elements' energies are our DFT code's too, as the chemical potentials are. The structures, the spins, the orbitals that decide which states count and the band masses are VASP's. So are r²SCAN's own gap and band edges above.", "The level (0/−1) is shallow: no deeper state of its hole was found by a search that began in PBEsol, and a hydrogen-like model with a calculated band mass of 0.24 free-electron masses binds it by under 0.01 eV.", "At a charge of −1, it has 6 Sr at 2.52 Å, where O had 6 Sr at 2.55 Å.", "The remaining notes are on the crystal's structure and ground state.", "At its size, the gap in r²SCAN+rVV10 is typically 20 to 40% too narrow, by our tests, and can be under half the real one."]}, "run_times": {"this_property": ["Our DFT code, r²SCAN single point, 2 runs (20 atoms): 15 s (24 k-points) and 24 s (72 k-points) on 4 vCPUs (AMD EPYC).", "Our DFT code, r²SCAN single point with band energies (20 atoms, 54 k-points, bands at 74 k-points): 22 s on 16 vCPUs (AMD EPYC).", "Our DFT code, r²SCAN single point with band energies, 2 runs (20 atoms): 18 s (32 k-points, bands at 4 k-points) and 21 s (54 k-points, bands at 5 k-points) on 4 vCPUs (AMD EPYC).", "Our DFT code, HSE06 single point (20 atoms, 32 k-points): 92 s on 32 vCPUs (AMD EPYC).", "Our DFT code, r²SCAN DFPT Γ-point phonons, permittivity and Born charges with their ground state (20 atoms, 72 k-points): 42 min on 16 vCPUs (AMD EPYC).", "Our DFT code, r²SCAN DFPT permittivity and Born charges with their ground state (20 atoms, 294 k-points, further k-points of its own for the field's response): 8.3 min on 16 vCPUs (AMD EPYC).", "pydefect, finite-size charge corrections, 5 runs: 2 to 3 s each on 4 vCPUs (AMD EPYC), summing to 13 s.", "Our DFT code, r²SCAN+rVV10 single point, 2 runs (60 atoms, 1 k-point): 41 s and 1.7 min (charged cell) on 4 vCPUs (Intel Xeon).", "Our DFT code, r²SCAN+rVV10 single point with band energies (20 atoms, 32 k-points, bands at 4 k-points): 33 s on 4 vCPUs (Intel Xeon).", "Its runs, timed or not, include those on the perfect crystal, and any on an element, but not those behind its hull of competing phases."]}}